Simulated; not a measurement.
{"formula": "Tm2S3", "space_group": "Ia-3", "property": "relaxed structure and ground state", "method": {"name": "rev-vdW-DF2", "program": "VASP 6.6.1", "in_general": "The crystal is relaxed with density functional theory in VASP, a plane-wave PAW code, using rev-vdW-DF2, a nonlocal van der Waals functional, with spin. DFT starts from a learned potential's guess (PET-MAD or PET-OMat) where that lies near the starting structure, and from the starting structure too where the guess goes far. A few collinear magnetic orders are tried wherever a moment survives, and the relaxation keeps the starting symmetry unless such an order lowers it. All this is at 0 K, for perfectly ordered crystals, without zero-point energy, spin–orbit coupling or a Hubbard U. VASP gives the energies, forces and stresses, and our own optimiser moves the atoms and the cell, with the stress corrected for the finite cutoff.", "caveats": ["Tm's empty 4f level may really lie below the conduction band, and narrow the gap.", "Holding 4f in the core can leave false steps in formation energy against La and Lu, which keep it in the valence. We haven't measured them in rev-vdW-DF2. A frozen 4f shell overstates the lanthanides' contraction. In our r²SCAN tests against measured cells, insulators' volumes were typically 2% too large with Pr or Nd and 1 to 2% too small with Dy to Tm, against 0.5% too large with Y, La or Lu.", "Our PAW files hold the 4f electrons of Tm in the core, as those of a trivalent ion, so its 4f moments and levels are left out unless a method treats that shell by name."]}, "notes": ["Tm is calculated as trivalent, with its 4f electrons held in the core, so their moment and levels are left out."], "structure": {"cell": {"a": 12.459}, "sites": [["Tm", "8a", 0, 0, 0], ["Tm", "24d", 0.299, 0, 0.25], ["S", "48e", 0.0885, 0.1442, 0.6333]], "relaxed_in": "rev-vdW-DF2", "starting_structure": "a measured one from the Crystallography Open Database", "before_relaxation": {"space_group": "Ia-3", "cell": {"a": 12.489}, "sites": [["Tm", "8a", 0, 0, 0], ["Tm", "24d", 0.2978, 0, 0.25], ["S", "48e", 0.0891, 0.1438, 0.6334]]}}, "values": {"volume_Å3_per_atom": 24.17, "density_g_per_cm3": 5.96, "formation_energy_eV_per_atom": -2.173, "band_gap_eV": 2.18, "least_direct_gap_eV": 2.18, "magnetic_order_without_4f_moments": "none"}, "measured": ["Measured at an unlisted temperature: a = 12.489 Å (Zhurnal Neorganicheskoi Khimii 35, 869, 1990; COD 1537163). The relaxed volume is 0.7% smaller. In the measured cell, the relaxed fractional coordinates put every atom within 0.02 Å of its measured place."], "notes_on_the_results": {"notes": ["Relaxed Tm₂S₃: space group Ia-3, 40 atoms in the primitive cell, 24.17 Å³ per atom, 5.96 g/cm³", "Neighbours: Tm1 has 6 S at 2.68 Å [TmS₆ octahedron, angles 83 to 97°]. Tm2 has 6 S (2 at 2.69 and 4 at 2.70 Å). S has 4 Tm (1 at 2.68, 1 at 2.69 and 2 at 2.70 Å). The shortest Tm–Tm distance is 4.00 Å.", "Formation energy: −2.173 eV per atom, from hcp Tm (space group P6_3/mmc) and orthorhombic S₈ (space group Fddd).", "Holding 4f in the core can leave false steps in formation energy against La and Lu, which keep it in the valence. We haven't measured them in rev-vdW-DF2. A frozen 4f shell overstates the lanthanides' contraction. In our r²SCAN tests against measured cells, insulators' volumes were typically 2% too large with Pr or Nd and 1 to 2% too small with Dy to Tm, against 0.5% too large with Y, La or Lu. Tm's empty 4f level may really lie below the conduction band, and narrow the gap.", "Magnetism: no moments survive from a start with parallel spins. Tm's 4f moment is left out, since its 4f electrons are held in the core.", "Band gap (rev-vdW-DF2): 2.18 eV, direct, at Γ."]}, "run_times": {"this_calculation": ["The learned potential PET-OMat, first guess at the structure, which DFT may not use (40 atoms): 7 s on 4 vCPUs (Intel Xeon).", "VASP, rev-vdW-DF2 single point, 2 runs (40 atoms): 98 s (2×2×2 k-mesh, spin-polarised, light settings) and 2.8 min (3×3×3 k-mesh) on 32 vCPUs (AMD EPYC).", "The learned potential PET-OMat, finite-difference Hessian to precondition DFT's relaxation (40 atoms): 10 s on 4 vCPUs (Intel Xeon).", "VASP, rev-vdW-DF2 relaxation (40 atoms, 2×2×2 k-mesh, 3 steps): 5.0 min on 32 vCPUs (AMD EPYC).", "VASP, rev-vdW-DF2 single point with band energies (40 atoms, 3×3×3 k-mesh, bands at 10 k-points): 3.4 min on 32 vCPUs (AMD EPYC).", "Together these used 6.9 vCPU-hours."]}}